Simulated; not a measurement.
{"material": "amorphous SiO₂/largely crystalline HfO₂ with an oxide layer of 75% Mg and 25% Ta", "family": "dipole layers between amorphous silica and largely crystalline hafnia", "design": {"dopant": "Mg", "codopant": "Ta", "share": 25}, "added_cations_1e14_per_cm2": {"Mg": 5.44, "Ta": 1.81}, "method": "Learned potentials made this structure. NEP89 quenched the two films, and PET-MAD relaxed them, and then, with every mass set to 25 u, melted the middle of the stack at 5000 K, held it at 3200 K for 4.5 ps, cooled it to 1400 K in 9 ps and then to 100 K, and relaxed it. r²SCAN at 500 eV (PAW, Γ point, dipole correction) then relaxed it for up to 12 steps, towards 0.12 eV/Å. Atoms tagged 0 stayed where the potentials put them, and those tagged 2 moved as one body. The undoped stacks' and crystalline oxides' values were calculated beforehand in the DFT code, with the same PAW files. A threshold shift is the vacuum step of a blank, which is the same stack with a layer of HfO₂, less this stack's.", "check_against_measurements": "This method missed its check: for six elements, differences between mean shifts were 0.32 V off, where 0.25 was allowed and predicting no change gives 0.44. That supports a large change's direction, and not its size. The other quantities are unchecked.", "limits": "There is no silicon channel, gate metal or fixed charge, and the layer was put at the interface by hand. The potentials have no explicit long-range electrostatics. PET-MAD's energies favour large dipoles more than r²SCAN's do, so it probably exaggerates differences between layers. The slab's free faces can set its gap. The melt's height is fixed by an assumed volume for each oxide, which the added thickness mostly repeats.", "note": "This is one small glass. Its step scatters from glass to glass by 0.6 to 1.2 V, depending on the layer, so only the mean of many is a prediction. A state's shares are as the DFT code divides it among the atoms, and another division would give other shares.", "zero_of_the_shifts": "The blank only adds HfO₂ to HfO₂, which should shift nothing, yet its vacuum step lies 0.26 ± 0.05 V from that of the stack with no layer, for an unknown cause. So the zero of these shifts is unsure by about that much, and those from the blank were mostly more negative than the measured ones.", "threshold_shift_of_all_cells_V": {"mean": -0.267, "standard_error": 0.081, "cells": 128, "mean_from_the_stack_with_no_layer": -0.003}, "r2SCAN": {"vacuum_step_hafnia_less_silica_eV": -2.633, "slab_gap_eV": 2.975, "highest_filled_state_shares": {"O": 0.94, "Si": 0.04, "Hf": 0.0, "Mg": 0.02, "Ta": 0.0}, "lowest_empty_state_shares": {"O": 0.37, "Si": 0.0, "Hf": 0.21, "Mg": 0.01, "Ta": 0.41}, "threshold_shift_V": 1.108, "largest_force_left_eV_per_angstrom": 0.088, "dopants": {"Mg": {"effective_coordination_number": 4.0, "oxygen_bond_angstrom": 2.002, "share_of_its_oxygens_on_Si": 0.35, "share_of_its_oxygens_on_Hf": 0.65}, "Ta": {"effective_coordination_number": 4.63, "oxygen_bond_angstrom": 1.92, "share_of_its_oxygens_on_Si": 0.22, "share_of_its_oxygens_on_Hf": 0.56}}, "Si_O_Si_bridges": 44, "oxygens_on_one_Si": 8, "O_O_bonds": 0}, "structure_from_the_learned_potentials": {"cell_angstrom": [10.5, 10.5, 28.0], "elements": "O Si Si O O O Si O O O O Si O Si Si O Si Si O O O Si Si O O O O O O O O O Si O O O Si Si O O O Si O O O O Si O Si O Si O O O O Si O O Si Si O O Si Si O O Si O Si O O O Hf O O Hf O O Hf O O O Hf Hf Hf O O Hf O O Hf O O Hf O O O Hf O O O O O O Hf Hf O O O O O O O O O O O Hf Hf O O O O O O Hf Hf O O Hf O O Hf Hf Hf O O O O Hf O Hf Hf Hf O O O O O O Mg O Mg Ta O O O Mg Ta O Mg Mg Mg", "tags": "1101111001111010111110111011011110010100000000110000011001111100100100001221221122211221221112221111111221112112122212211121221222112222211112211111111111111111111", "positions_angstrom": [[1.769, 2.661, 9.245], [2.06, 8.317, 9.137], [0.545, 3.571, 8.606], [8.419, 5.08, 11.586], [10.299, 4.314, 9.807], [7.606, 2.562, 11.708], [4.37, 4.026, 12.392], [4.433, 6.752, 5.02], [5.133, 9.379, 5.516], [8.543, 9.516, 10.29], [4.863, 5.5, 9.243], [9.581, 5.542, 10.555], [10.088, 2.648, 12.618], [8.955, 9.348, 6.656], [8.667, 9.361, 11.899], [5.259, 4.156, 5.076], [0.737, 7.691, 11.867], [6.433, 8.911, 13.828], [1.778, 7.366, 13.088], [4.543, 2.09, 9.253], [7.079, 4.077, 9.653], [8.358, 6.497, 7.91], [3.751, 10.038, 10.74], [3.516, 5.368, 12.843], [3.467, 3.487, 11.153], [4.256, 7.725, 7.457], [8.958, 6.535, 9.418], [0.188, 6.221, 11.482], [6.817, 6.023, 7.833], [5.836, 4.612, 11.906], [10.014, 8.618, 12.412], [9.945, 3.537, 16.027], [5.657, 0.877, 9.124], [9.848, 2.943, 7.632], [9.446, 10.3, 7.87], [3.542, 9.046, 11.911], [4.066, 5.213, 5.454], [3.132, 2.308, 10.104], [5.896, 3.523, 7.486], [5.955, 1.586, 5.56], [10.474, 4.151, 5.343], [6.244, 3.152, 5.94], [1.408, 8.662, 7.693], [2.59, 8.597, 5.452], [10.284, 9.016, 5.731], [8.441, 7.936, 7.23], [7.198, 4.064, 11.268], [9.554, 1.356, 10.261], [6.064, 0.06, 6.174], [7.864, 3.404, 5.753], [1.165, 8.214, 6.16], [2.559, 4.74, 5.006], [1.379, 4.453, 7.509], [7.288, 1.073, 9.095], [2.906, 0.938, 10.933], [1.242, 4.994, 5.958], [0.971, 6.608, 5.989], [2.567, 6.751, 9.091], [9.066, 1.81, 11.777], [8.724, 0.317, 9.293], [7.403, 8.621, 12.543], [5.316, 10.414, 10.377], [9.262, 3.897, 6.418], [3.867, 6.323, 8.246], [3.206, 9.412, 9.329], [5.434, 0.229, 7.674], [4.122, 8.143, 5.859], [1.115, 8.389, 10.45], [6.134, 4.733, 8.547], [9.126, 5.378, 7.06], [7.634, 10.082, 6.017], [3.843, 5.244, 7.053], [3.786, 2.263, 17.377], [5.527, 7.731, 21.177], [5.526, 10.454, 20.984], [0.277, 2.467, 17.599], [9.027, 7.73, 21.176], [7.279, 5.244, 22.939], [2.096, 0.009, 15.599], [5.107, 3.81, 17.419], [9.029, 10.454, 20.984], [0.276, 2.804, 22.989], [9.027, 3.952, 22.566], [8.956, 5.247, 18.971], [7.195, 2.57, 16.831], [3.776, 5.245, 22.939], [9.025, 2.48, 21.176], [3.42, 7.748, 16.841], [3.776, 8.053, 22.991], [7.276, 2.803, 22.994], [9.007, 10.358, 18.794], [0.261, 9.224, 19.248], [0.082, 5.763, 14.53], [9.028, 9.201, 22.567], [0.278, 8.053, 22.99], [0.278, 10.495, 22.941], [1.723, 9.123, 17.098], [1.883, 5.235, 18.84], [1.854, 6.625, 17.424], [7.261, 1.646, 15.132], [7.305, 6.457, 19.328], [7.491, 9.271, 15.122], [5.653, 1.27, 17.376], [0.276, 5.245, 22.939], [2.028, 3.951, 22.565], [7.678, 8.036, 16.677], [2.249, 3.592, 17.73], [1.854, 1.109, 17.353], [7.277, 10.494, 22.941], [3.737, 1.198, 19.228], [3.926, 9.151, 18.394], [9.029, 5.204, 20.981], [0.354, 0.771, 14.977], [2.028, 10.453, 20.984], [5.528, 5.205, 20.983], [5.528, 2.48, 21.178], [9.307, 9.009, 17.171], [5.528, 3.951, 22.566], [7.276, 6.616, 21.465], [1.909, 3.82, 14.47], [7.5, 4.031, 18.406], [0.227, 6.425, 19.386], [2.028, 2.479, 21.176], [8.952, 1.43, 17.398], [3.777, 2.804, 22.992], [3.777, 1.364, 21.467], [5.681, 5.387, 18.578], [7.278, 8.052, 22.993], [2.026, 5.204, 20.982], [2.027, 9.2, 22.566], [7.342, 4.323, 15.636], [3.245, 8.894, 15.204], [0.276, 6.615, 21.464], [5.528, 9.201, 22.567], [0.276, 1.365, 21.466], [2.027, 7.731, 21.174], [3.777, 10.495, 22.942], [0.033, 3.962, 18.851], [4.697, 3.048, 13.582], [1.947, 10.208, 18.888], [3.371, 6.208, 15.372], [7.276, 1.365, 21.467], [3.776, 6.616, 21.465], [5.577, 10.422, 18.866], [3.617, 1.328, 15.594], [5.488, 10.159, 13.673], [7.308, 0.973, 19.43], [9.238, 6.294, 17.175], [8.747, 0.37, 12.616], [5.657, 6.77, 17.034], [3.759, 8.109, 13.461], [0.25, 1.203, 19.293], [0.28, 7.818, 17.836], [9.082, 5.289, 15.53], [7.871, 6.688, 15.083], [5.555, 7.57, 14.122], [3.812, 5.998, 19.189], [5.386, 1.435, 14.288], [2.12, 5.582, 14.13], [7.026, 9.197, 18.249], [8.75, 0.4, 14.778], [0.434, 2.643, 14.263], [5.948, 5.896, 15.087]]}, "structure_after_r2SCAN": {"cell_angstrom": [10.5, 10.5, 28.0], "elements": "O Si Si O O O Si O O O O Si O Si Si O Si Si O O O Si Si O O O O O O O O O Si O O O Si Si O O O Si O O O O Si O Si O Si O O O O Si O O Si Si O O Si Si O O Si O Si O O O Hf O O Hf O O Hf O O O Hf Hf Hf O O Hf O O Hf O O Hf O O O Hf O O O O O O Hf Hf O O O O O O O O O O O Hf Hf O O O O O O Hf Hf O O Hf O O Hf Hf Hf O O O O Hf O Hf Hf Hf O O O O O O Mg O Mg Ta O O O Mg Ta O Mg Mg Mg", "tags": "1101111001111010111110111011011110010100000000110000011001111100100100001221221122211221221112221111111221112112122212211121221222112222211112211111111111111111111", "positions_angstrom": [[1.757, 2.646, 9.234], [2.063, 8.336, 9.127], [0.545, 3.571, 8.606], [8.419, 5.084, 11.6], [10.305, 4.315, 9.815], [7.563, 2.577, 11.702], [4.331, 4.084, 12.336], [4.433, 6.752, 5.02], [5.133, 9.379, 5.516], [8.545, 9.54, 10.257], [4.859, 5.493, 9.243], [9.577, 5.543, 10.551], [10.049, 2.712, 12.548], [8.955, 9.348, 6.656], [8.652, 9.396, 11.859], [5.259, 4.156, 5.076], [0.705, 7.725, 11.833], [6.362, 8.995, 13.717], [1.739, 7.429, 13.071], [4.542, 2.102, 9.237], [7.075, 4.085, 9.66], [8.358, 6.497, 7.91], [3.738, 10.077, 10.707], [3.456, 5.413, 12.791], [3.458, 3.55, 11.083], [4.256, 7.725, 7.457], [8.95, 6.535, 9.424], [0.179, 6.238, 11.482], [6.817, 6.023, 7.833], [5.823, 4.651, 11.914], [9.99, 8.654, 12.394], [9.772, 3.653, 15.924], [5.656, 0.889, 9.111], [9.848, 2.943, 7.632], [9.446, 10.3, 7.87], [3.478, 9.062, 11.846], [4.066, 5.213, 5.454], [3.132, 2.333, 10.074], [5.896, 3.523, 7.486], [5.955, 1.586, 5.56], [10.474, 4.151, 5.343], [6.244, 3.152, 5.94], [1.408, 8.662, 7.693], [2.59, 8.597, 5.452], [10.284, 9.016, 5.731], [8.441, 7.936, 7.23], [7.18, 4.09, 11.268], [9.54, 1.391, 10.226], [6.064, 0.06, 6.174], [7.864, 3.404, 5.753], [1.165, 8.214, 6.16], [2.559, 4.74, 5.006], [1.379, 4.453, 7.509], [7.284, 1.096, 9.082], [2.929, 0.987, 10.95], [1.242, 4.994, 5.958], [0.971, 6.608, 5.989], [2.584, 6.774, 9.109], [9.036, 1.849, 11.726], [8.718, 0.34, 9.263], [7.377, 8.663, 12.485], [5.308, 10.426, 10.361], [9.262, 3.897, 6.418], [3.867, 6.323, 8.246], [3.171, 9.474, 9.301], [5.434, 0.229, 7.674], [4.122, 8.143, 5.859], [1.079, 8.408, 10.416], [6.134, 4.733, 8.547], [9.126, 5.378, 7.06], [7.634, 10.082, 6.017], [3.843, 5.244, 7.053], [3.665, 2.424, 17.212], [5.393, 7.904, 21.031], [5.392, 10.628, 20.837], [0.175, 2.615, 17.478], [8.892, 7.904, 21.029], [7.144, 5.418, 22.792], [1.988, 0.138, 15.472], [4.944, 3.998, 17.284], [8.895, 10.627, 20.838], [0.142, 2.977, 22.842], [8.892, 4.125, 22.419], [8.82, 5.388, 18.823], [7.112, 2.708, 16.684], [3.641, 5.418, 22.792], [8.89, 2.653, 21.029], [3.298, 7.884, 16.755], [3.642, 8.226, 22.844], [7.142, 2.976, 22.848], [8.862, 10.499, 18.649], [0.14, 9.393, 19.119], [0.03, 5.825, 14.434], [8.894, 9.374, 22.421], [0.143, 8.226, 22.844], [0.143, 10.669, 22.795], [1.603, 9.257, 16.978], [1.738, 5.387, 18.693], [1.703, 6.753, 17.273], [7.175, 1.756, 15.015], [7.188, 6.623, 19.187], [7.368, 9.389, 15.036], [5.536, 1.452, 17.23], [0.141, 5.419, 22.792], [1.893, 4.124, 22.419], [7.532, 8.139, 16.572], [2.113, 3.727, 17.631], [1.747, 1.253, 17.211], [7.142, 10.667, 22.794], [3.618, 1.38, 19.086], [3.796, 9.32, 18.29], [8.894, 5.378, 20.835], [0.234, 0.91, 14.911], [1.893, 10.627, 20.837], [5.393, 5.378, 20.836], [5.393, 2.653, 21.032], [9.162, 9.118, 17.076], [5.393, 4.125, 22.419], [7.142, 6.789, 21.319], [1.853, 3.898, 14.514], [7.349, 4.185, 18.284], [0.086, 6.591, 19.246], [1.893, 2.653, 21.03], [8.841, 1.56, 17.282], [3.642, 2.977, 22.845], [3.642, 1.538, 21.32], [5.552, 5.537, 18.452], [7.143, 8.226, 22.846], [1.892, 5.378, 20.836], [1.893, 9.374, 22.42], [7.216, 4.458, 15.508], [3.182, 9.026, 15.133], [0.142, 6.788, 21.318], [5.393, 9.375, 22.421], [0.141, 1.538, 21.319], [1.892, 7.905, 21.028], [3.642, 10.668, 22.796], [-0.102, 4.119, 18.714], [4.595, 3.119, 13.551], [1.823, 10.366, 18.747], [3.332, 6.33, 15.308], [7.142, 1.539, 21.321], [3.642, 6.789, 21.318], [5.452, 10.607, 18.72], [3.521, 1.419, 15.472], [5.426, 10.241, 13.515], [7.175, 1.15, 19.291], [9.108, 6.4, 17.025], [8.73, 0.408, 12.566], [5.578, 6.925, 16.929], [3.686, 8.182, 13.417], [0.134, 1.37, 19.158], [0.154, 7.973, 17.713], [8.961, 5.433, 15.358], [7.77, 6.828, 14.936], [5.478, 7.666, 14.031], [3.669, 6.18, 19.039], [5.303, 1.49, 14.182], [2.084, 5.647, 14.086], [6.889, 9.376, 18.107], [8.654, 0.503, 14.676], [0.316, 2.797, 14.218], [5.83, 5.981, 14.977]]}, "run_times": ["melt and quench of 2 cells with the learned potential PET-MAD, 64 runs (163 atoms): 2,509 to 5,820 s each on 4 vCPUs (AMD EPYC, Intel Xeon).", "r²SCAN relaxation, 128 runs (163 atoms): 96 to 949 s each on 16 vCPUs (AMD EPYC, Intel Xeon).", "HSE06 single point, 4 runs (163 atoms): 372 to 1,101 s each on 16 vCPUs (AMD EPYC, Intel Xeon)."]}